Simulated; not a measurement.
{"formula": "Ba3V2O8", "space_group": "R-3m", "property": "refractive index and optical absorption", "method": {"name": "r²SCAN by independent particles, moved to HSE06's gap, without excitons, local fields, phonons or spin–orbit coupling", "program": "dft", "known_error": "In our tests on 54 crystals with direct gaps over 1.2 eV, it missed the refractive index measured below the gap by 3% on average, while Abbe numbers were about a quarter too high, and absorption near the edge was often only half the measured."}, "notes": ["The onsets share the error of HSE06's gap. In our tests on 35 oxides of early transition metals to which it gave over 4 eV, HSE06's gap was always wider than the measured one, mostly an edge of absorption, by 1.0 eV on average.", "Coordinates of k are in the reciprocal axes of the conventional cell.", "The remaining notes are on the crystal's structure and ground state.", "In our tests on thirteen oxides of pentavalent V, the gap in r²SCAN was from 13% narrower than the measured one to 30% wider, and more often wider."], "structure": {"cell": {"a": 5.79, "c": 21.345}, "sites": [["Ba", "3a", 0, 0, 0], ["Ba", "6c", 0, 0, 0.2051], ["V", "6c", 0, 0, 0.4072], ["O", "6c", 0, 0, 0.3277], ["O", "18h", 0.161, 0.839, 0.5657]], "relaxed_in": "r²SCAN", "starting_structure": "a measured one from the Crystallography Open Database"}, "values": {"refractive_index_at_long_wavelengths": 1.96, "electronic_permittivity": 3.83, "refractive_index_at_589_nm": 2.0, "refractive_index_at_589_nm_by_polarisation": {"across c": 1.99, "along c": 2.01}, "birefringence_at_long_wavelengths": 0.023, "birefringence_at_589_nm": 0.024, "abbe_number": 34, "onset_of_direct_absorption_at_1_per_μm_eV": 5.55, "onset_above_band_gap_eV": 0.17, "onset_of_direct_absorption_at_10_per_μm_eV": 5.59, "direct_absorption_at_589_nm_per_μm": 0, "efficiency_of_an_ideal_solar_cell_0.5_μm_thick_by_direct_absorption_percent": 0.0}, "ground_state": {"method": "r²SCAN", "program": "dft", "energy_above_hull_meV_per_atom": 0, "magnetic_order": "none"}, "notes_on_the_results": {"notes": ["Every transition is moved up by 1.20 eV, which makes the least direct gap 5.55 eV, as in HSE06. The band gap in HSE06 is 5.38 eV, and without phonons nothing is absorbed between the two.", "The transition across r²SCAN's least direct gap, at the zone-boundary point k = (0.5, 0, 0.5), is weak: its Kane energy 2|p|²/m is 0.60 eV, as a mean over polarisations (0.23 across c and 1.3 along c). The first transition at that point whose mean Kane energy is 1 eV or more lies 1.54 eV higher. But absorption is strong just above that gap, so the transition across the least direct gap doesn't describe the edge.", "Up to 13 eV, the mean ε₂, smoothed, has peaks of 5.7 at 6.0 eV, 5.0 at 7.5 eV, 6.3 at 9.0 eV and 3.1 at 11.1 eV."]}, "run_times": {"this_property": ["HSE06 single point with band energies (13 atoms, 25 k-points, bands at 3 k-points): 45 s on 16 vCPUs (AMD EPYC).", "r²SCAN single point with independent-particle optics, 2 runs (13 atoms, 108 k-points): 6 s (1 k-point for the optics, 50 empty bands) and 2.5 min (68 empty bands) on 4 vCPUs (AMD EPYC).", "Together these used 23 vCPU-minutes."]}}